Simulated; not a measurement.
{"formula": "CH5BN2S", "space_group": "Pnma", "property": "band gap", "method": {"name": "HSE06, without phonons or spin–orbit coupling, but for the values that name the coupling", "program": "dft", "known_error": "In our tests on crystals of molecules or rare-gas atoms, HSE06's gap was 2 to 4.6 eV narrower than our G₀W₀'s and 3.8 narrower than one measured band gap, though 0.3 above one edge of absorption."}, "notes": ["HSE06's band edges were sought on its k-mesh, at points where the ground state's bands lie at or near their edges, and where its own levels pointed to a narrower gap. So a place that symmetry doesn't fix is usually taken from those bands, and is only rough.", "Coordinates of k are in the reciprocal axes of the conventional cell."], "values": {"band_gap_eV": 5.03, "gap_type": "indirect, but nearly direct", "valence_top_at": "near k = (0.36, 0, 0)", "conduction_bottom_at": "Γ", "least_direct_gap_eV": 5.04, "least_direct_gap_at": "Γ", "band_gap_with_spin_orbit_eV": 5.03}, "structure": {"cell": {"a": 9.021, "b": 6.526, "c": 7.077}, "sites": [["C", "4c", 0.058, 0.25, 0.0885], ["H", "4c", 0.2432, 0.25, 0.5108], ["H", "8d", 0.1081, 0.1238, 0.6168], ["H", "8d", 0.1592, 0.596, 0.3242], ["B", "4c", 0.266, 0.25, 0.8185], ["N", "4c", 0.1529, 0.25, 0.9758], ["N", "4c", 0.1747, 0.25, 0.6266], ["S", "4c", 0.4274, 0.25, 0.2564]], "relaxed_in": "r²SCAN+rVV10", "starting_structure": "a measured one from the Crystallography Open Database"}, "ground_state": {"method": "r²SCAN+rVV10", "program": "dft", "energy_above_hull_meV_per_atom": 264, "band_gap_eV": 4.21, "magnetic_order": "none"}, "notes_on_the_results": {"notes": ["At their nearest, the two edges' k-points lie 0.25 Å⁻¹ apart.", "Spin–orbit coupling doesn't change the gap in r²SCAN on this structure, and so is taken not to change HSE06's.", "The remaining notes are on the crystal's structure and ground state.", "Its volume ends 7% smaller than in the measured structure from which it began. The calculation leaves out thermal and zero-point expansion."]}, "run_times": {"this_property": ["HSE06 single point with band energies (40 atoms, 18 k-points, bands at 7 k-points): 18 s on 16 vCPUs (Intel Xeon).", "r²SCAN single point (40 atoms, 24 k-points): 8 s on 4 vCPUs (AMD EPYC).", "r²SCAN single point (40 atoms, 96 k-points): 4 s on 16 vCPUs (AMD EPYC).", "r²SCAN single point with band energies, 3 runs (40 atoms, 24 k-points): from 5 s (bands at 12 k-points) to 9 s (bands at 53 k-points) on 16 vCPUs (Intel Xeon), summing to 21 s.", "r²SCAN+SOC single point with band energies (40 atoms, 24 k-points, with a search for the band edges over many further k-points): 19 s on 16 vCPUs (Intel Xeon).", "Together these used 17 vCPU-minutes.", "Of these, the runs added for a study of the band edges with spin–orbit coupling (methods run: r²SCAN, r²SCAN+SOC) used 12 vCPU-minutes.", "A calculation may also rest on runs that weren't added for it."]}}